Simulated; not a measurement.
{"formula": "NbPt6Ag", "space_group": "P4/mmm", "property": "Bader charges", "method": {"name": "r²SCAN, with Bader's analysis of the density", "program": "our DFT code", "known_error": "In our tests on over 100 crystals, our DFT code's and VASP's mean charges of an element differed by 0.01 e in the median, and by about 0.3 e at most, in perchlorates, where our DFT code's match a calculation with all the electrons."}, "notes": ["Sites are numbered by element in the order of the structure's list, and are given only where an element's atoms differ by 0.05 e or more.", "A Bader charge is not an oxidation state: in a salt it's usually smaller, and in an alloy it also counts how the atoms share the space.", "Our own script averages the atoms' charges, and gives any maximum of the density on a bond between two like atoms of a non-metal or metalloid to those atoms.", "Electrons between the atoms, as in an electride, count as an atom's unless the density has a maximum there.", "The values leave out spin–orbit coupling."], "structure": {"cell": {"a": 3.985, "c": 7.868}, "sites": [["Nb", "1a", 0, 0, 0], ["Pt", "1c", 0.5, 0.5, 0], ["Pt", "1d", 0.5, 0.5, 0.5], ["Pt", "4i", 0, 0.5, 0.2419], ["Ag", "1b", 0, 0, 0.5]], "relaxed_in": "r²SCAN", "starting_structure": "a calculated one from the Alexandria database"}, "values": {"mean_charges_e": {"Nb": 1.77, "Pt": -0.34, "Ag": 0.28}, "charges_of_unlike_sites_e": {"Pt1": -0.45, "Pt2": -0.19, "Pt3": -0.35}, "mean_basin_volumes_Å3": {"Nb": 11.3, "Pt": 16.6, "Ag": 13.8}}, "ground_state": {"method": "r²SCAN", "program": "our DFT code", "energy_above_hull_meV_per_atom": 0, "magnetic_order": "none"}, "run_times": {"this_property": ["Our DFT code, r²SCAN single point with Bader charges (8 atoms, 810 k-points): 25 s on 4 vCPUs (AMD EPYC)."]}}